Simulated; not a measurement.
{"formula": "Zn2MoO4(TeO3)", "space_group": "P2_1", "property": "relaxed structure and ground state", "method": {"name": "RPBE", "program": "dft", "in_general": "The crystal is relaxed with density functional theory in a plane-wave PAW code, using RPBE, a GGA functional, with spin. DFT starts from a learned potential's guess (PET-MAD or PET-OMat) where that lies near the starting structure, and from the starting structure too where the guess goes far. A few collinear magnetic orders are tried wherever a moment survives, and the relaxation keeps the starting symmetry unless such an order lowers it. All this is at 0 K, for perfectly ordered crystals, without zero-point energy, spin–orbit coupling, a Hubbard U or long-range dispersion forces."}, "values": {"volume_Å3_per_atom": 19.7, "density_g_per_cm3": 3.57, "formation_energy_eV_per_atom": -1.457, "band_gap_eV": 3.63, "least_direct_gap_eV": 3.65, "magnetic_order": "none"}, "structure": {"cell": {"a": 5.595, "b": 9.761, "c": 7.972, "beta": 84.4}, "sites": [["Zn", "2a", 0.1601, 0, 0.3468], ["Zn", "2a", 0.3939, 0.1948, 0.9853], ["Mo", "2a", 0.3835, 0.6567, 0.4457], ["Te", "2a", 0.1056, 0.901, 0.9298], ["O", "2a", 0.1327, 0.3147, 0.9243], ["O", "2a", 0.3399, 0.7638, 0.9033], ["O", "2a", 0.1564, 0.5436, 0.5356], ["O", "2a", 0.275, 0.8282, 0.4443], ["O", "2a", 0.2274, 1.0214, 0.0978], ["O", "2a", 0.3625, 0.1466, 0.4371], ["O", "2a", 0.5277, 0.1048, 0.7662]], "relaxed_in": "RPBE", "starting_structure": "a measured one from the Crystallography Open Database", "before_relaxation": {"space_group": "P2_1", "cell": {"a": 5.178, "b": 8.409, "c": 7.241, "beta": 99.35}, "sites": [["Zn", "2a", 0.022, 0, 0.2605], ["Zn", "2a", 0.4488, 0.1796, 0.9894], ["Mo", "2a", 0.4222, 0.6718, 0.4842], ["Te", "2a", 0.0161, 0.8909, 0.855], ["O", "2a", 0.1885, 0.3497, 0.9567], ["O", "2a", 0.2038, 0.6986, 0.8655], ["O", "2a", 0.2233, 0.5185, 0.551], ["O", "2a", 0.2439, 0.848, 0.4499], ["O", "2a", 0.2551, 0.9883, 0.0461], ["O", "2a", 0.2916, 0.1963, 0.3427], ["O", "2a", 0.4939, 0.1125, 0.7319]]}}, "measured": ["The calculation began from the structure of COD 4325287 (Nguyen et al., Inorganic Chemistry, 2011, doi:10.1021/ic200511q)."], "notes_on_the_results": {"notes": ["Relaxed Zn₂MoO₄(TeO₃): space group P2_1, 22 atoms in the primitive cell, 19.70 Å³ per atom, 3.57 g/cm³", "Neighbours: Zn1 and Zn2 have 4 O at 1.93 to 2.09 Å [ZnO₄ tetrahedron, angles 97 to 122°]. Mo has 4 O (3 at 1.78 and 1 at 1.79 Å) [MoO₄ tetrahedron]. Te has 3 O (1 at 1.87, 1 at 1.88 and 1 at 1.95 Å) [TeO₃ trigonal pyramid]. O1 and O2 have 1 Te at 1.87 to 1.88 Å and 1 Zn at 1.93 to 1.97 Å (Te–O–Zn 128 to 140°). O3, O4, O6 and O7 have 1 Mo at 1.78 to 1.79 Å and 1 Zn at 1.97 to 2.03 Å (Mo–O–Zn 137 to 157°). O5 has 1 Te at 1.95 Å and 2 Zn at 1.99 and 2.09 Å. The shortest Zn–Mo distance is 3.52 Å and Zn–Zn 3.59 Å.", "DFT ends in this structure from a learned potential's guess, which lay near the starting structure.", "Formation energy: −1.457 eV per atom, from hcp Zn (space group P6_3/mmc), bcc Mo (space group Im-3m), trigonal Te (space group P3_121) and O₂ molecules.", "Magnetism: no moments survive from a start with parallel spins.", "Band gap (RPBE): 3.63 eV, indirect, from Γ to a point near k = (0.12, 0, 0.06). At their nearest, the two edges' k-points lie 0.14 Å⁻¹ apart. The least direct gap is 3.65 eV, at a point near k = (0.06, 0, 0.06). Here k is in the reciprocal axes of the conventional cell."]}, "run_times": {"this_calculation": ["The learned potential PET-MAD, first guess at the structure, which DFT may not use (22 atoms): 12 s on 4 vCPUs (AMD EPYC).", "RPBE single point, 2 runs (22 atoms): 60 s (36 k-points, spin-polarised) and 95 s (84 k-points) on 4 vCPUs (Intel Xeon).", "RPBE relaxation, 2 runs (22 atoms): 13 s (24 k-points, 2 steps) and 31 s (36 k-points, 15 steps) on 16 vCPUs (Intel Xeon).", "RPBE single point with band energies (22 atoms, 24 k-points, bands at 76 k-points): 13 s on 16 vCPUs (AMD EPYC).", "RPBE single point with band energies, 2 runs (22 atoms, 24 k-points): 51 s (bands at 25 k-points) and 57 s (bands at 20 k-points) on 4 vCPUs (Intel Xeon).", "Together these used 34 vCPU-minutes."]}}